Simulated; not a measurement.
{"material": "amorphous SiO₂/largely crystalline HfO₂ with an oxide layer of 50% Ce and 50% Li", "family": "dipole layers between amorphous silica and largely crystalline hafnia", "design": {"dopant": "Li", "codopant": "Ce", "share": 50}, "added_cations_1e14_per_cm2": {"Ce": 3.63, "Li": 3.63}, "method": "Learned potentials made this structure. NEP89 quenched the two films, and PET-MAD relaxed them, and then, with every mass set to 25 u, melted the middle of the stack at 5000 K, held it at 3200 K for 4.5 ps, cooled it to 1400 K in 9 ps and then to 100 K, and relaxed it. r²SCAN at 500 eV (PAW, Γ point, dipole correction) then relaxed it for up to 12 steps, towards 0.12 eV/Å. Atoms tagged 0 stayed where the potentials put them, and those tagged 2 moved as one body. The undoped stacks' and crystalline oxides' values were calculated beforehand in the DFT code, with the same PAW files. A threshold shift is the vacuum step of a blank, which is the same stack with a layer of HfO₂, less this stack's.", "check_against_measurements": "This method missed its check: for six elements, differences between mean shifts were 0.32 V off, where 0.25 was allowed and predicting no change gives 0.44. That supports a large change's direction, and not its size. The other quantities are unchecked. No measured shift was compared for Ce. No measured shift was compared for Li.", "limits": "There is no silicon channel, gate metal or fixed charge, and the layer was put at the interface by hand. The potentials have no explicit long-range electrostatics. PET-MAD's energies favour large dipoles more than r²SCAN's do, so it probably exaggerates differences between layers. The slab's free faces can set its gap. The melt's height is fixed by an assumed volume for each oxide, which the added thickness mostly repeats.", "note": "This is one small glass. Its step scatters from glass to glass by 0.6 to 1.2 V, depending on the layer, so only the mean of many is a prediction. A state's shares are as the DFT code divides it among the atoms, and another division would give other shares.", "zero_of_the_shifts": "The blank only adds HfO₂ to HfO₂, which should shift nothing, yet its vacuum step lies 0.26 ± 0.05 V from that of the stack with no layer, for an unknown cause. So the zero of these shifts is unsure by about that much, and those from the blank were mostly more negative than the measured ones.", "threshold_shift_of_all_cells_V": {"mean": -0.729, "standard_error": 0.064, "cells": 121, "mean_from_the_stack_with_no_layer": -0.467}, "left_out_of_the_mean_because": "the gap was under 0.2 eV", "r2SCAN": {"vacuum_step_hafnia_less_silica_eV": -2.144, "slab_gap_eV": 0.06, "highest_filled_state_shares": {"Si": 0.05, "O": 0.92, "Hf": 0.0, "Ce": 0.01, "Li": 0.02}, "lowest_empty_state_shares": {"Si": 0.0, "O": 0.05, "Hf": 0.0, "Ce": 0.95, "Li": 0.0}, "threshold_shift_V": 0.312, "largest_force_left_eV_per_angstrom": 0.073, "dopants": {"Ce": {"effective_coordination_number": 5.3, "oxygen_bond_angstrom": 2.24, "share_of_its_oxygens_on_Si": 0.73, "share_of_its_oxygens_on_Hf": 0.36}, "Li": {"effective_coordination_number": 2.84, "oxygen_bond_angstrom": 1.965, "share_of_its_oxygens_on_Si": 0.77, "share_of_its_oxygens_on_Hf": 0.23}}, "Si_O_Si_bridges": 37, "oxygens_on_one_Si": 22, "O_O_bonds": 0}, "structure_from_the_learned_potentials": {"cell_angstrom": [10.5, 10.5, 29.0], "elements": "Si O O O O Si O Si O O O O O O O O Si O O O O Si Si O Si Si Si Si O O O O O O O O O Si O O O Si Si O O O Si O Si Si Si Si O O Si O O O O O O O Si Si O O Si Si O Si O O Hf O O O Hf O O Hf O Hf Hf Hf O O O Hf Hf Hf O O O O O O O O O O O Hf O Hf Hf O O O Hf Hf O Hf O Hf O O O O O Hf Hf O O O O O Hf O O O O Hf Hf O Hf O O O O O O O Hf Hf Ce Ce Ce O O Li O O O Li O Li O O Li O Ce O", "tags": "111110011001101000000000011101110111111111001001100110110110101100000001212111111121211212121212122122221121111111212222212221112212211122221222111111111111111111", "positions_angstrom": [[1.866, 1.409, 13.617], [6.144, 5.66, 12.149], [0.222, 9.23, 15.99], [2.12, 2.932, 13.075], [4.205, 10.455, 10.764], [8.188, 0.898, 7.053], [1.486, 5.811, 5.404], [7.456, 0.856, 13.556], [0.352, 7.593, 11.482], [5.612, 6.841, 7.4], [10.018, 4.666, 8.663], [7.791, 3.873, 11.099], [8.123, 4.033, 13.756], [2.063, 1.444, 8.024], [8.806, 8.988, 10.615], [3.98, 1.221, 6.075], [5.26, 0.381, 6.646], [0.76, 6.857, 7.719], [5.217, 0.581, 8.246], [10.128, 4.132, 6.157], [8.543, 2.496, 7.379], [6.962, 6.324, 8.199], [1.515, 7.2, 6.313], [6.756, 0.891, 6.241], [4.861, 9.972, 9.355], [1.57, 6.472, 11.395], [8.558, 3.279, 12.391], [9.516, 8.099, 16.099], [9.312, 0.175, 6.079], [6.005, 1.491, 13.834], [8.537, 6.349, 11.023], [1.383, 5.417, 12.582], [3.102, 7.544, 6.527], [2.942, 7.295, 11.504], [7.1, 9.814, 13.173], [3.366, 0.744, 13.68], [6.286, 9.376, 9.935], [0.902, 3.988, 13.113], [1.684, 10.116, 10.022], [10.414, 1.561, 9.646], [6.464, 5.598, 9.566], [7.498, 8.472, 13.972], [1.259, 4.335, 6.117], [4.125, 8.691, 8.662], [1.544, 5.685, 9.997], [7.865, 5.227, 7.334], [2.407, 1.551, 6.394], [8.714, 7.854, 13.08], [1.78, 8.678, 15.427], [0.943, 5.465, 8.54], [9.067, 4.085, 7.412], [7.77, 9.161, 9.353], [1.019, 0.613, 12.498], [0.387, 9.993, 7.943], [9.219, 7.716, 11.539], [8.546, 0.782, 14.736], [1.448, 0.438, 5.698], [8.216, 1.673, 12.355], [8.161, 8.775, 15.483], [7.754, 7.709, 8.632], [10.172, 3.376, 12.217], [8.077, 10.421, 8.398], [7.226, 5.383, 10.984], [4.258, 4.128, 16.183], [0.643, 8.482, 5.76], [5.111, 9.277, 6.322], [0.287, 9.986, 6.32], [4.492, 8.036, 7.205], [2.027, 2.975, 5.66], [0.948, 0.635, 8.944], [1.867, 4.512, 7.62], [3.104, 2.946, 16.117], [8.465, 9.775, 22.058], [8.857, 4.658, 18.129], [4.584, 9.768, 23.544], [5.927, 2.765, 19.727], [9.843, 0.858, 19.417], [6.294, 1.245, 17.707], [8.898, 0.236, 17.64], [2.443, 6.326, 17.86], [2.082, 7.237, 16.119], [5.027, 7.997, 19.506], [0.631, 1.014, 23.155], [2.443, 9.599, 18.285], [7.35, 1.026, 21.774], [8.716, 6.617, 19.902], [9.042, 7.896, 17.664], [5.882, 1.021, 23.168], [7.535, 6.223, 18.277], [3.222, 6.26, 22.064], [4.344, 5.472, 15.324], [1.776, 9.762, 23.582], [6.064, 6.286, 19.813], [4.585, 6.263, 23.545], [3.468, 6.191, 19.817], [1.777, 6.259, 23.582], [5.71, 9.827, 16.03], [7.03, 6.275, 23.596], [1.78, 2.76, 23.581], [0.628, 1.712, 17.955], [4.635, 4.519, 21.58], [0.633, 8.012, 23.159], [4.631, 1.016, 21.583], [0.632, 4.512, 23.158], [9.92, 1.099, 16.062], [1.064, 1.368, 15.016], [4.588, 2.771, 23.537], [1.274, 4.644, 17.709], [7.522, 2.958, 18.162], [9.989, 8.13, 19.531], [1.236, 7.621, 18.706], [4.93, 1.058, 19.447], [3.293, 2.901, 19.785], [2.252, 2.883, 18.003], [9.878, 1.026, 21.571], [3.469, 0.98, 18.002], [9.882, 8.02, 21.575], [4.635, 8.011, 21.586], [9.835, 9.775, 23.529], [5.881, 4.522, 23.17], [8.468, 6.275, 22.063], [6.034, 9.823, 19.335], [7.353, 8.023, 21.778], [7.031, 2.773, 23.59], [7.027, 9.773, 23.587], [8.732, 9.713, 19.947], [4.918, 4.573, 19.552], [3.578, 9.735, 19.947], [2.104, 1.012, 21.767], [9.836, 6.27, 23.536], [8.62, 2.432, 19.752], [8.466, 2.776, 22.059], [3.221, 9.762, 22.065], [2.674, 9.787, 16.237], [7.05, 9.788, 17.522], [3.761, 8.028, 17.962], [9.879, 4.523, 21.574], [2.108, 8.01, 21.774], [7.352, 4.528, 21.779], [2.104, 4.511, 21.768], [0.788, 9.933, 19.402], [9.838, 2.771, 23.531], [5.884, 8.019, 23.172], [3.22, 2.763, 22.06], [4.623, 1.059, 15.607], [9.745, 4.767, 16.18], [6.426, 5.268, 14.434], [7.607, 5.796, 16.109], [5.595, 3.291, 15.848], [4.687, 6.692, 11.539], [6.353, 4.573, 18.093], [3.852, 4.611, 17.736], [6.253, 7.514, 14.274], [4.798, 0.984, 12.316], [8.824, 2.696, 16.546], [10.179, 1.363, 11.376], [1.915, 8.719, 13.857], [10.037, 6.781, 15.421], [5.165, 7.932, 16.01], [6.365, 7.862, 17.794], [2.352, 9.5, 11.804], [0.439, 4.091, 14.641]]}, "structure_after_r2SCAN": {"cell_angstrom": [10.5, 10.5, 29.0], "elements": "Si O O O O Si O Si O O O O O O O O Si O O O O Si Si O Si Si Si Si O O O O O O O O O Si O O O Si Si O O O Si O Si Si Si Si O O Si O O O O O O O Si Si O O Si Si O Si O O Hf O O O Hf O O Hf O Hf Hf Hf O O O Hf Hf Hf O O O O O O O O O O O Hf O Hf Hf O O O Hf Hf O Hf O Hf O O O O O Hf Hf O O O O O Hf O O O O Hf Hf O Hf O O O O O O O Hf Hf Ce Ce Ce O O Li O O O Li O Li O O Li O Ce O", "tags": "111110011001101000000000011101110111111111001001100110110110101100000001212111111121211212121212122122221121111111212222212221112212211122221222111111111111111111", "positions_angstrom": [[2.044, 1.614, 13.564], [6.266, 5.886, 12.191], [0.53, 9.571, 15.97], [2.236, 3.139, 13.006], [4.25, 10.53, 10.753], [8.188, 0.898, 7.053], [1.486, 5.811, 5.404], [7.662, 1.107, 13.623], [0.424, 7.706, 11.458], [5.612, 6.841, 7.4], [10.018, 4.666, 8.663], [7.812, 3.975, 11.097], [8.234, 4.288, 13.69], [2.063, 1.444, 8.024], [8.814, 9.033, 10.598], [3.98, 1.221, 6.075], [5.26, 0.381, 6.646], [0.76, 6.857, 7.719], [5.217, 0.581, 8.246], [10.128, 4.132, 6.157], [8.543, 2.496, 7.379], [6.962, 6.324, 8.199], [1.515, 7.2, 6.313], [6.756, 0.891, 6.241], [4.861, 9.972, 9.355], [1.635, 6.58, 11.352], [8.687, 3.492, 12.363], [9.866, 8.406, 16.048], [9.312, 0.175, 6.079], [6.168, 1.695, 13.79], [8.643, 6.405, 11.01], [1.486, 5.62, 12.635], [3.102, 7.544, 6.527], [3.019, 7.384, 11.395], [7.422, 10.063, 13.209], [3.568, 1.014, 13.634], [6.278, 9.351, 9.936], [1.0, 4.175, 13.102], [1.692, 10.133, 10.017], [10.419, 1.576, 9.638], [6.467, 5.672, 9.61], [7.746, 8.715, 14.016], [1.259, 4.335, 6.117], [4.125, 8.691, 8.662], [1.527, 5.702, 10.012], [7.865, 5.227, 7.334], [2.407, 1.551, 6.394], [8.805, 7.931, 13.069], [2.072, 9.007, 15.459], [0.943, 5.465, 8.54], [9.067, 4.085, 7.412], [7.767, 9.164, 9.342], [1.172, 0.779, 12.506], [0.387, 9.993, 7.943], [9.291, 7.794, 11.516], [8.65, 1.14, 14.894], [1.448, 0.438, 5.698], [8.454, 1.873, 12.422], [8.483, 9.068, 15.477], [7.754, 7.709, 8.632], [10.29, 3.632, 12.138], [8.077, 10.421, 8.398], [7.291, 5.502, 11.001], [4.498, 4.487, 16.176], [0.643, 8.482, 5.76], [5.111, 9.277, 6.322], [0.287, 9.986, 6.32], [4.492, 8.036, 7.205], [2.027, 2.975, 5.66], [0.948, 0.635, 8.944], [1.867, 4.512, 7.62], [3.31, 3.341, 16.106], [8.856, 10.164, 22.058], [9.21, 5.043, 18.196], [4.975, 10.158, 23.544], [6.303, 3.181, 19.761], [10.186, 1.234, 19.413], [6.598, 1.705, 17.71], [9.229, 0.603, 17.636], [2.82, 6.686, 17.939], [2.323, 7.611, 16.255], [5.435, 8.422, 19.504], [1.021, 1.403, 23.155], [2.817, 9.939, 18.278], [7.741, 1.416, 21.775], [9.075, 7.01, 19.914], [9.531, 8.098, 17.626], [6.273, 1.41, 23.168], [7.904, 6.619, 18.274], [3.613, 6.649, 22.064], [4.598, 5.888, 15.422], [2.166, 10.151, 23.582], [6.436, 6.685, 19.797], [4.976, 6.652, 23.546], [3.856, 6.562, 19.834], [2.168, 6.648, 23.582], [5.965, 10.245, 16.032], [7.421, 6.664, 23.596], [2.171, 3.149, 23.582], [0.902, 2.162, 17.935], [5.026, 4.908, 21.58], [1.024, 8.401, 23.159], [5.022, 1.406, 21.583], [1.023, 4.901, 23.158], [10.166, 1.542, 16.062], [1.328, 1.582, 15.007], [4.978, 3.16, 23.537], [1.614, 5.035, 17.748], [7.886, 3.38, 18.208], [10.358, 8.498, 19.522], [1.672, 7.972, 18.866], [5.253, 1.504, 19.433], [3.664, 3.235, 19.805], [2.567, 3.251, 18.033], [10.268, 1.415, 21.571], [3.773, 1.357, 17.978], [10.273, 8.409, 21.575], [5.026, 8.4, 21.586], [10.226, 10.164, 23.529], [6.272, 4.911, 23.17], [8.859, 6.664, 22.064], [6.374, 10.276, 19.318], [7.744, 8.412, 21.778], [7.421, 3.162, 23.59], [7.418, 10.162, 23.587], [9.109, 10.086, 19.95], [5.302, 4.972, 19.551], [3.939, 10.118, 19.936], [2.495, 1.401, 21.767], [10.227, 6.659, 23.537], [8.99, 2.813, 19.778], [8.857, 3.165, 22.059], [3.612, 10.152, 22.065], [3.015, 10.121, 16.217], [7.338, 10.279, 17.476], [4.179, 8.38, 17.945], [10.27, 4.912, 21.574], [2.499, 8.399, 21.774], [7.743, 4.918, 21.78], [2.495, 4.9, 21.769], [1.135, 10.326, 19.302], [10.229, 3.16, 23.531], [6.274, 8.408, 23.173], [3.611, 3.152, 22.06], [4.785, 1.401, 15.523], [10.143, 5.193, 16.254], [6.693, 5.616, 14.469], [7.996, 6.138, 16.107], [5.786, 3.632, 15.726], [4.755, 6.69, 11.291], [6.687, 4.97, 18.043], [4.181, 4.9, 17.773], [6.457, 7.848, 14.39], [4.954, 1.118, 12.247], [9.11, 3.14, 16.565], [10.317, 1.535, 11.389], [2.232, 8.926, 13.897], [10.369, 7.123, 15.278], [5.416, 8.331, 16.063], [6.804, 8.323, 17.83], [2.459, 9.598, 11.79], [0.503, 4.168, 14.631]]}, "run_times": ["melt and quench of 2 cells with the learned potential PET-MAD, 64 runs (162 atoms): 2,129 to 5,358 s each on 4 vCPUs (AMD EPYC, Intel Xeon).", "r²SCAN relaxation, 128 runs (162 atoms): 332 to 5,263 s each on 16 vCPUs (AMD EPYC, Intel Xeon).", "HSE06 single point, 4 runs (162 atoms): 456 to 1,578 s each on 16 vCPUs (AMD EPYC, Intel Xeon)."]}